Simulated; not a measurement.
{"formula": "Rb2YMg3F12", "space_group": "R-3m", "property": "band gap", "method": {"name": "HSE06, without phonons or spin–orbit coupling", "program": "dft", "known_error": "In our tests HSE06 and r²SCAN disagreed on which magnets are half-metals, as on Co₂MnSi and Co₂FeSi, and we have no test of one spin's gap against measurement."}, "notes": ["HSE06 exaggerates a metal's splitting of the spins, and can make a half-metal of one that really has no such gap, or no moments.", "The calculation keeps the crystal's symmetry, so it could miss a gap that needs orbitals or charges to order, or atoms to pair.", "The remaining notes are on the crystal's structure and ground state.", "r²SCAN can give a metal moments that are too large, or that the real one lacks, and can choose the wrong order."], "caution": "The crystal's structure or ground state is in some doubt; see the notes after the results.", "values": {"band_gap_eV": 0.0, "gap_of_one_spin_eV": 8.77, "sizes_of_the_largest_moments_within_atomic_spheres_μB": {"F": 0.16}}, "structure": {"cell": {"a": 7.402, "c": 18.385}, "sites": [["Rb", "6c", 0, 0, 0.3823], ["Y", "3a", 0, 0, 0], ["Mg", "9d", 0.5, 0, 0.5], ["F", "18h", 0.1277, 0.8723, 0.1788], ["F", "18h", 0.1461, 0.8539, 0.9402]], "relaxed_in": "r²SCAN", "starting_structure": "a calculated one from the Alexandria database"}, "ground_state": {"method": "r²SCAN", "program": "dft", "energy_above_hull_meV_per_atom": 98, "band_gap_eV": 0.0, "magnetic_order": "ferromagnetic", "kind_of_order_is_decided_in_this_method": false}, "notes_on_the_results": {"notes": ["It is a half-metal in HSE06: the majority spin has a gap of 8.77 eV, with the Fermi level about 0.7 eV above the gap's lower edge.", "In r²SCAN it is a half-metal too.", "The remaining notes are on the crystal's structure and ground state.", "The magnetic order is undecided, since a rougher run with opposed spins, which are slight within the atomic spheres, ended near or below parallel spins and wasn't followed up.", "The ground state's Fermi level lies about 0.1 eV below a gap of about 7.2 eV, with 1 hole between them for every 18 atoms. The crystal's carriers and moments are those of holes in its anions' p bands. A functional without exact exchange spreads such holes too far, and so can a hybrid on the same symmetric structure. A real crystal would probably trap them, on single anions or in bonds between two, and not be a magnetic metal."]}, "run_times": {"this_property": ["HSE06 single point with band energies (18 atoms, 4×4×4 k-mesh, bands at 2 k-points, spin-polarised): 72 s on 16 vCPUs (Intel Xeon)."]}}